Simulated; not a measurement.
{"formula": "TlMgScCl6", "space_group": "P-31c", "property": "effective masses", "method": {"name": "r²SCAN+rVV10 without spin–orbit coupling or phonons, as the bare bands' conductivity masses, averaged over each edge's carriers at 300 K", "program": "The DFT code and BoltzTraP2 26.3.1"}, "notes": ["A carrier's mass is the harmonic mean over directions.", "The distance to the next band is the least at one k-point, among the states within 0.1 eV of the edge.", "Spin–orbit coupling on its heavy atoms can change the masses markedly.", "The remaining notes are on the crystal's structure and ground state.", "The gap of a halide in r²SCAN+rVV10 is typically 25 to 35% too narrow, by our tests."], "caution": "Some of these results are doubtful; see the notes after them.", "values": {"electron_mass_mₑ": 5.9, "electron_masses_by_direction_mₑ": {"in the ab plane": 7.2, "along c": 4.4}, "electron_density_of_states_mass_mₑ": 7.8, "effective_density_of_conduction_states_at_300_K_per_cm3": 5.5e+20, "conduction_bottom_at": "M", "distance_to_the_next_conduction_band_eV": 0.0, "hole_mass_mₑ": 0.86, "hole_masses_by_direction_mₑ": {"in the ab plane": 1.1, "along c": 0.59}, "hole_density_of_states_mass_mₑ": 0.85, "effective_density_of_valence_states_at_300_K_per_cm3": 2e+19, "valence_top_at": "Γ", "distance_to_the_next_valence_band_eV": 0.54}, "structure": {"cell": {"a": 6.491, "c": 13.744}, "sites": [["Tl", "2b", 0, 0, 0], ["Mg", "2c", "1/3", "2/3", 0.25], ["Sc", "2d", "2/3", "1/3", 0.25], ["Cl", "12i", 0.0008, 0.3747, 0.6459]], "relaxed_in": "r²SCAN+rVV10", "starting_structure": "a calculated one from the Alexandria database"}, "ground_state": {"method": "r²SCAN+rVV10", "program": "dft", "energy_above_hull_meV_per_atom": 16, "magnetic_order": "none"}, "notes_on_the_results": {"on_the_method": {"known_error": "We have no test on bands as narrow as its electrons', whose masses depend strongly on the functional, and whose real carriers often hop as small polarons, while in our tests the holes' masses of nine semiconductors were 13% off HSE06's."}}, "run_times": {"this_property": ["r²SCAN+rVV10 single point with band energies, 6 runs (18 atoms, 32 k-points): from 10 s (bands at 46 k-points) to 36 s (bands at 320 k-points) on 16 vCPUs, summing to 2.0 min.", "BoltzTraP2, band interpolation and Boltzmann transport (18 atoms, 8 bands, 383 irreducible k-points): 14 s on 4 vCPUs (Intel Xeon).", "Together these used 33 vCPU-minutes."]}}